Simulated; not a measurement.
{"formula": "YCu11Al", "space_group": "C2/m", "property": "Bader charges", "method": {"name": "r²SCAN, with Bader's analysis of the density", "program": "our DFT code", "known_error": "In our tests on over 100 crystals, our DFT code's and VASP's mean charges of an element differed by 0.01 e in the median, and by about 0.3 e at most, in perchlorates, where our DFT code's match a calculation with all the electrons."}, "notes": ["Sites are numbered by element in the order of the structure's list, and are given only where an element's atoms differ by 0.05 e or more.", "A Bader charge is not an oxidation state: in a salt it's usually smaller, and in an alloy it also counts how the atoms share the space.", "Our own script averages the atoms' charges, and gives any maximum of the density on a bond between two like atoms of a non-metal or metalloid to those atoms.", "Electrons between the atoms, as in an electride, count as an atom's unless the density has a maximum there."], "values": {"mean_charges_e": {"Y": 1.77, "Cu": -0.31, "Al": 1.66}, "charges_of_unlike_sites_e": {"Cu1": -0.71, "Cu2": -0.19, "Cu3": -0.41, "Cu4": -0.18}, "mean_basin_volumes_Å3": {"Y": 14.6, "Cu": 13.6, "Al": 7.0}}, "structure": {"cell": {"a": 4.792, "b": 11.793, "c": 6.49, "beta": 111.46}, "sites": [["Y", "2a", 0, 0, 0], ["Cu", "2c", 0, 0, 0.5], ["Cu", "4e", 0.25, 0.25, 0], ["Cu", "8j", 0.1097, 0.3879, 0.2218], ["Cu", "8j", 0.1722, 0.1793, 0.3526], ["Al", "2d", 0, 0.5, 0.5]], "relaxed_in": "r²SCAN", "starting_structure": "a calculated one from the Alexandria database"}, "ground_state": {"method": "r²SCAN", "program": "our DFT code", "energy_above_hull_meV_per_atom": 20, "magnetic_order": "none"}, "run_times": {"this_property": ["Our DFT code, r²SCAN single point with Bader charges (13 atoms, 640 k-points): 35 s on 16 vCPUs (AMD EPYC)."]}}